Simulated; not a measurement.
{"formula": "Na2CdMoF8", "space_group": "C2/m", "property": "refractive index and optical absorption", "method": {"name": "r²SCAN+U by independent particles, moved to HSE06's gap, without excitons, local fields, phonons or spin–orbit coupling", "program": "dft", "known_error": "We have no test on magnets, and in our tests on 54 other crystals with direct gaps over 1.2 eV, it missed the refractive index measured below the gap by 3% on average."}, "notes": ["In a magnet one shift for all transitions is crude, and those within an ion's own shell, which colour many such crystals, are missing.", "The onsets share the error of HSE06's gap. In our one test on a magnet of a 4d or 5d metal HSE06's gap was about 2 eV wider than the measured one, and in 44 magnetic insulators of 3d metals it missed by 0.7 eV on average.", "The remaining notes are on the crystal's structure and ground state.", "The gap in r²SCAN+U may be too narrow, but a U on Mo or W can also open a gap in a crystal that is really a metal.", "r²SCAN+U can choose the wrong magnetic order, or give one to a crystal that really has none."], "caution": "Some of these results are doubtful; see the notes after them.", "structure": {"cell": {"a": 7.155, "b": 6.957, "c": 6.988, "beta": 90.91}, "sites": [["Na", "4i", 0.4963, 0, 0.244], ["Cd", "2a", 0, 0, 0], ["Mo", "2c", 0, 0, 0.5], ["F", "4g", 0, 0.2966, 0], ["F", "4h", 0, 0.2787, 0.5], ["F", "4i", 0.1828, 0, 0.2827], ["F", "4i", 0.1846, 0, 0.7086]], "relaxed_in": "r²SCAN+U (U = 2.7 eV on Mo)", "starting_structure": "a calculated one from the Alexandria database"}, "values": {"refractive_index_at_long_wavelengths": 1.51, "electronic_permittivity": 2.29, "refractive_index_at_589_nm": 1.53, "refractive_index_at_589_nm_by_polarisation": {"at 19° from a": 1.49, "at 20° from c": 1.54, "along b": 1.56}, "birefringence_at_long_wavelengths": 0.063, "birefringence_at_589_nm": 0.07, "abbe_number": null, "onset_of_direct_absorption_at_1_per_μm_eV": 5.29, "onset_above_band_gap_eV": 2.91, "onset_of_direct_absorption_at_10_per_μm_eV": 5.77, "direct_absorption_at_589_nm_per_μm": 0, "efficiency_of_an_ideal_solar_cell_0.5_μm_thick_by_direct_absorption_percent": 0.4}, "ground_state": {"method": "r²SCAN+U", "program": "dft", "energy_above_hull_meV_per_atom": 55, "magnetic_order": "ferromagnetic", "kind_of_order_is_decided_in_this_method": false}, "notes_on_the_results": {"notes": ["Every transition is moved up by 0.31 eV, which makes the least direct gap 2.42 eV, as in HSE06. The band gap in HSE06 is 2.38 eV, and without phonons nothing is absorbed between the two.", "The transition across r²SCAN+U's least direct gap, at Γ, is forbidden or nearly so: its Kane energy 2|p|²/m is under 0.01 eV. No transition at that point up to 3.0 eV higher has a mean Kane energy of 1 eV.", "Direct absorption that is under 1 per μm, but can still matter in a thick piece, begins at the least direct gap of 2.42 eV.", "Some polarisation reaches 1 per μm at 4.38 eV, but from 4.81 to 5.17 eV none does, and only at 5.63 eV do they all. The first polarisation lies at 25° from c and the last at 29° from a, 86° apart. In between, the strongest absorption falls back to 0.28 per μm, at 4.90 eV.", "Up to 9 eV, the mean ε₂, smoothed by 0.1 eV, has peaks of 1.3 at 6.3 eV, 1.5 at 7.4 eV and 1.4 at 7.9 eV.", "The mean index rises by 0.0102 from 656 to 486 nm, for an Abbe number of 52.0, which doesn't count, since the crystal absorbs at or near those wavelengths.", "Sunlight (AM1.5G) offers 7.8 mA/cm² above the band gap of 2.38 eV, of which a film 500 nm thick on a mirror, with no reflection at its front, absorbs 0.2. With only the radiative loss of a perfect absorber with that gap, a film's efficiency would be 0.4%.", "A weaker band lies below the main absorption, and the onset at 1 per μm may be either's.", "The remaining notes are on the crystal's structure and ground state.", "The crystal's relaxation began in space group P-1 with 12 atoms in the primitive cell, and ended within 0.03 Å of the higher symmetry of space group C2/m.", "The magnetic order is undecided, since the lowest states are too close to rank with confidence."]}, "run_times": {"this_property": ["HSE06 single point with band energies, 2 runs (12 atoms, 48 k-points, bands at 5 k-points, spin-polarised): 70 to 72 s each on 16 vCPUs (Intel Xeon).", "PBEsol+U single point, 2 runs (12 atoms, 18 k-points, spin-polarised): 6 to 7 s each on 4 vCPUs (Intel Xeon).", "PBEsol+U search for the lowest filling of the orbitals (12 atoms, 18 k-points, spin-polarised, light settings): 54 s on 4 vCPUs (Intel Xeon).", "r²SCAN+U single point with independent-particle optics (12 atoms, 240 k-points, 120-point k-mesh for the optics, 98 bands, k·p interpolation between the k-points, spin-polarised): 38 s on 16 vCPUs (Intel Xeon).", "r²SCAN+U single point with independent-particle optics (12 atoms, 240 k-points, 1 k-point for the optics, 23 empty bands, spin-polarised): 47 s on 16 vCPUs (Intel Xeon).", "Together these used 65 vCPU-minutes."]}}